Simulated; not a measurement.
{"formula": "VRh6Pt5", "space_group": "Cmmm", "property": "orbital make-up of the electronic states", "method": {"name": "r²SCAN, with Löwdin's projections of the states", "program": "our DFT code", "known_error": "In our tests on 61 crystals, our DFT code and VASP agreed within 0.05 eV on a centre and 1 point on a share nine times in ten, but another choice of orbitals often changes a share by 10 to 60% of itself, and typically moves a centre by 0.1 eV, or by 0.3 for an early metal's d and 0.7 for a metal's p."}, "notes": ["Our DFT code projects the states on free atoms' orbitals, made orthogonal by Löwdin's method, and our own script averages over energy, so counts and shares are approximate.", "A shell's centre is the mean energy of the middle 80% of its filled states, over all its element's atoms, and its marks are the means around their 10% and 90% points. Its count includes its share of the bonds, so a formally empty shell has one too.", "Energies are from the Fermi level, and states are counted down to −12 eV, or −17 for V 3d. A shell may have gaps between its marks, so its centre is a mean and needn't be a level. Weight in a distant band can pull a mark far out, and the centre too.", "Densities of states are of both spins, and are converged to about 5%, except beside narrow peaks and in dips. Those at the Fermi level are averaged over about 0.1 eV, so beside a steep edge they take in its tail.", "The rest of the states lies in shells that aren't named, such as most elements' outer s, or in no orbital, as between the atoms. Most metals' empty p shells aren't projected on, so their neighbours' counts and shares take in part of that weight.", "These states are calculated without spin–orbit coupling, which would split Pt 5d."], "structure": {"cell": {"a": 3.849, "b": 11.552, "c": 7.694}, "sites": [["V", "2a", 0, 0, 0], ["Rh", "4l", 0, 0.5, 0.2402], ["Rh", "8n", 0, 0.1645, 0.2421], ["Pt", "2d", 0, 0, 0.5], ["Pt", "4i", 0, 0.3401, 0], ["Pt", "4j", 0, 0.3352, 0.5]], "relaxed_in": "r²SCAN", "starting_structure": "a calculated one from the Alexandria database"}, "values": {"filled_shells": {"V 3d": {"electrons_per_atom": 3.7, "centre_eV": -2.48, "lower_mark_eV": -5.5, "upper_mark_eV": -0.6}, "Rh 4d": {"electrons_per_atom": 8.2, "centre_eV": -2.89, "lower_mark_eV": -5.7, "upper_mark_eV": -0.6}, "Pt 5d": {"electrons_per_atom": 8.8, "centre_eV": -3.88, "lower_mark_eV": -6.1, "upper_mark_eV": -1.0}}, "states_at_the_fermi_level_per_eV_per_atom": 1.0, "mean_states_per_eV_per_atom_in_ranges_from_the_fermi_level": {"−1.5 to 0 eV": 1.22, "−0.3 to 0 eV": 1.1, "0 to 0.3 eV": 1.01, "0 to 1.5 eV": 1.0}, "shares_at_the_fermi_level_percent": {"Rh 4d": 58, "Pt 5d": 30, "V 3d": 5, "the rest": 7}, "states_at_the_fermi_level_per_eV_per_atom_of_its_element": {"V 3d": 0.6, "Rh 4d": 1.17, "Pt 5d": 0.72}}, "ground_state": {"method": "r²SCAN", "program": "our DFT code", "energy_above_hull_meV_per_atom": 21, "magnetic_order": "none"}, "notes_on_the_results": {"notes": ["Within 1.5 eV of the Fermi level the density of states, per eV and atom and averaged over about 0.1 eV, is highest (1.44) at −1.20 eV. Within 1.5 eV of the Fermi level it is lowest (0.53) at the upper end of that range."]}, "run_times": {"this_property": ["Our DFT code, r²SCAN single point with density of states (12 atoms, 500 k-points, 2,916-point k-mesh for the density of states): 1.7 min on 16 vCPUs (Intel Xeon)."]}}